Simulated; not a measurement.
{"series": "on bare Rh(111): CoCp(CO)₂ loses one CO after another, the first as it arrives from the gas", "what_changes": "the number of ligands already lost", "about": "These values are gathered from the members' own records, and the series may have further members that aren't given here. A pair of members is compared in the methods that have both. The methods disagree on it if two put it in opposite orders, each by more than any stated margin, and it's otherwise too close to tell if one is within that margin. Signs are counted likewise. A percentage is null where the mean size is within the margin. Agreement between methods doesn't show that they're right.", "quantities": [{"quantity": "the barrier from the lowest earlier minimum on the surface to the saddle, in eV", "methods_and_checks": [{"for": ["0"], "about": "Plane-wave PAW DFT on slabs in the DFT code, with no zero-point terms. A learned potential proposed the structures, r²SCAN+rVV10 converged them, and any other method is a single point on those. This sort of step missed our check against measurements. Against 10 barriers from the gas to the dissociation of H₂, CH₄ and NH₃ on elemental metals, derived from experiments, r²SCAN+rVV10 was off by 0.34 eV on average (55% of their mean size), and too low in 9. Of 24 differences over 0.3 eV between those cases, r²SCAN+rVV10 had the right sign in 24, and was off by 0.26 eV (35%) on average. Most of the references are for a rigid face, where ours relaxes. That of H₂ on Ru is on the way in from the gas, where ours is a later saddle. No precursor was checked. RPBE has no dispersion term, so can put a state that dispersion binds, as it does a large adsorbed molecule, far too high. The methods' agreement is therefore also counted without it."}, {"for": ["1"], "about": "Plane-wave PAW DFT on slabs in the DFT code, with no zero-point terms. A learned potential proposed the structures, r²SCAN+rVV10 converged them, and any other method is a single point on those. This sort of step hasn't been checked against measurements. Where 17 of our saddles' energies from the gas were set against experiments, mostly for small molecules on silicon and metals, r²SCAN+rVV10 was off by 0.38 eV on average (70% of their mean size), and too low in 16. On the same structures the error was 0.30 eV (55%) in rev-vdW-DF2, 0.28 eV (51%) in RPBE. The methods' agreement is therefore also counted without them."}], "members": [{"member": "0", "note": "Its own record lists a doubt.", "r²SCAN+rVV10": 0.04, "rev-vdW-DF2": 0.06, "RPBE": 0.05}, {"member": "1", "note": "Its own record lists a doubt.", "r²SCAN+rVV10": 0.26, "rev-vdW-DF2": 0.26, "RPBE": 0.03}], "agreement": {"margin": 0.03, "rev-vdW-DF2 against r²SCAN+rVV10": {"on_each_member's_sign": {"agree": 2, "disagree": 0}, "on_each_pair's_order": {"agree": 1, "disagree": 0}, "mean_difference": 0.01, "mean_absolute_difference_as_percent_of_the_mean_size": 6.7, "mean_absolute_difference_in_changes_between_members_as_percent_of_their_mean_size": 9.1}, "RPBE against r²SCAN+rVV10": {"on_each_member's_sign": {"agree": 1, "disagree": 0, "too_close_to_tell": 1}, "on_each_pair's_order": {"agree": 0, "disagree": 0, "too_close_to_tell": 1}, "mean_difference": -0.11, "mean_absolute_difference_as_percent_of_the_mean_size": 80.0, "mean_absolute_difference_in_changes_between_members_as_percent_of_their_mean_size": 109.1}}}, {"quantity": "the largest rise on the whole way from the reactants to the products, any desorption included, in eV", "methods_and_checks": [{"for": ["0"], "about": "Plane-wave PAW DFT on slabs in the DFT code, with no zero-point terms. A learned potential proposed the structures, r²SCAN+rVV10 converged them, and any other method is a single point on those. This sort of step missed our check against measurements. Against 10 barriers from the gas to the dissociation of H₂, CH₄ and NH₃ on elemental metals, derived from experiments, r²SCAN+rVV10 was off by 0.34 eV on average (55% of their mean size), and too low in 9. Of 24 differences over 0.3 eV between those cases, r²SCAN+rVV10 had the right sign in 24, and was off by 0.26 eV (35%) on average. Most of the references are for a rigid face, where ours relaxes. That of H₂ on Ru is on the way in from the gas, where ours is a later saddle. No precursor was checked. RPBE has no dispersion term, so can put a state that dispersion binds, as it does a large adsorbed molecule, far too high. The methods' agreement is therefore also counted without it."}, {"for": ["1"], "about": "Plane-wave PAW DFT on slabs in the DFT code, with no zero-point terms. A learned potential proposed the structures, r²SCAN+rVV10 converged them, and any other method is a single point on those. This sort of step hasn't been checked against measurements. Where 17 of our saddles' energies from the gas were set against experiments, mostly for small molecules on silicon and metals, r²SCAN+rVV10 was off by 0.38 eV on average (70% of their mean size), and too low in 16. On the same structures the error was 0.30 eV (55%) in rev-vdW-DF2, 0.28 eV (51%) in RPBE. The methods' agreement is therefore also counted without them."}], "members": [{"member": "0", "note": "Its own record lists a doubt.", "r²SCAN+rVV10": 0.04, "rev-vdW-DF2": 0.06, "RPBE": 0.05}, {"member": "1", "note": "Its own record lists a doubt.", "r²SCAN+rVV10": 0.26, "rev-vdW-DF2": 0.26, "RPBE": 0.03}], "agreement": {"margin": 0.03, "rev-vdW-DF2 against r²SCAN+rVV10": {"on_each_member's_sign": {"agree": 2, "disagree": 0}, "on_each_pair's_order": {"agree": 1, "disagree": 0}, "mean_difference": 0.01, "mean_absolute_difference_as_percent_of_the_mean_size": 6.7, "mean_absolute_difference_in_changes_between_members_as_percent_of_their_mean_size": 9.1}, "RPBE against r²SCAN+rVV10": {"on_each_member's_sign": {"agree": 1, "disagree": 0, "too_close_to_tell": 1}, "on_each_pair's_order": {"agree": 0, "disagree": 0, "too_close_to_tell": 1}, "mean_difference": -0.11, "mean_absolute_difference_as_percent_of_the_mean_size": 80.0, "mean_absolute_difference_in_changes_between_members_as_percent_of_their_mean_size": 109.1}}}, {"quantity": "the reaction energy, in eV", "methods_and_checks": [{"for": ["0"], "about": "Plane-wave PAW DFT on slabs in the DFT code, with no zero-point terms. A learned potential proposed the structures, r²SCAN+rVV10 converged them, and any other method is a single point on those. This sort of step missed our check against measurements. Against 10 barriers from the gas to the dissociation of H₂, CH₄ and NH₃ on elemental metals, derived from experiments, r²SCAN+rVV10 was off by 0.34 eV on average (55% of their mean size), and too low in 9. Of 24 differences over 0.3 eV between those cases, r²SCAN+rVV10 had the right sign in 24, and was off by 0.26 eV (35%) on average. Most of the references are for a rigid face, where ours relaxes. That of H₂ on Ru is on the way in from the gas, where ours is a later saddle. No precursor was checked. RPBE has no dispersion term, so can put a state that dispersion binds, as it does a large adsorbed molecule, far too high. The methods' agreement is therefore also counted without it."}, {"for": ["1"], "about": "Plane-wave PAW DFT on slabs in the DFT code, with no zero-point terms. A learned potential proposed the structures, r²SCAN+rVV10 converged them, and any other method is a single point on those. This sort of step hasn't been checked against measurements. Where 17 of our saddles' energies from the gas were set against experiments, mostly for small molecules on silicon and metals, r²SCAN+rVV10 was off by 0.38 eV on average (70% of their mean size), and too low in 16. On the same structures the error was 0.30 eV (55%) in rev-vdW-DF2, 0.28 eV (51%) in RPBE. The methods' agreement is therefore also counted without them."}], "members": [{"member": "0", "note": "Its own record lists a doubt.", "r²SCAN+rVV10": -3.99, "rev-vdW-DF2": -3.5, "RPBE": -1.58}, {"member": "1", "note": "Its own record lists a doubt.", "r²SCAN+rVV10": -0.22, "rev-vdW-DF2": -0.24, "RPBE": -0.43}], "agreement": {"margin": 0.03, "rev-vdW-DF2 against r²SCAN+rVV10": {"on_each_member's_sign": {"agree": 2, "disagree": 0}, "on_each_pair's_order": {"agree": 1, "disagree": 0}, "mean_difference": 0.235, "mean_absolute_difference_as_percent_of_the_mean_size": 12.1, "mean_absolute_difference_in_changes_between_members_as_percent_of_their_mean_size": 13.5}, "RPBE against r²SCAN+rVV10": {"on_each_member's_sign": {"agree": 2, "disagree": 0}, "on_each_pair's_order": {"agree": 1, "disagree": 0}, "mean_difference": 1.1, "mean_absolute_difference_as_percent_of_the_mean_size": 62.2, "mean_absolute_difference_in_changes_between_members_as_percent_of_their_mean_size": 69.5}}}]}